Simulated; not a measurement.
{"step": "SiHCH3* → SiCH3* + H*", "face": "TaSi₂(10-12)", "about": "Part of a network of reactions for the thermal atomic layer deposition of TaSi2 on itself. The slab was cut from the crystal at rev-vdW-DF2's lattice (a = 4.800, c = 6.586 Å), and is 7.6 Å thick, with its lowest 52% of atoms held and Si outermost. In rev-vdW-DF2 it had the lowest surface energy of 24 endings of 6 low-index faces that aren't polar, each in its smallest cell, at chemical potentials midway between those of the film's equilibria with its two neighbouring solids. In rev-vdW-DF2's tests of this slab with Cl, CO and an adatom, a finer k-mesh than the energies' moved an energy of adsorption by up to 0.009 eV (0.6%), a wider cell (where the site was the same) by 0.01 eV (0.7%), and more held layers by 0.06 eV (3.8%), where the percentages are of those energies' mean size.", "method": "Plane-wave PAW DFT in our DFT code. rev-vdW-DF2 made the structures and vibrations, from starts that learned potentials proposed, and r²SCAN+rVV10, optB88-vdW and RPBE are single points on those structures. optB88-vdW is close kin to rev-vdW-DF2, so their agreement shows little, and RPBE has no dispersion, so it binds large fragments too weakly. A star marks what is adsorbed. Each fragment is alone in its cell on a clean face, where a film that grows is crowded and rough. Energies are electronic, with no zero-point energy unless they say so. The slab is Ta27Si60, with its lowest 45 atoms held, in a cell of 1.53 nm² by 25 Å, with a dipole correction. Its k-mesh is 2×2 shifted for structures and 3×3 shifted for energies, which are extrapolated from a Gaussian smearing of 0.2 eV. Each energy had a search for lower electronic states. rev-vdW-DF2's also tested for a magnet, and the other methods have spin only where it found one. Wavenumbers are with the slab held still, so by the reduced mass the stretch of a bond to one of its atoms is too low, by up to about half where that atom is much the lighter. Reactants and products are each at their lowest found, and apart, from runs that aren't among those timed here. Atoms count as bonded within 1.22 times the sum of their covalent radii plus 0.1 Å, and hollows of different stacking aren't told apart.", "search": "The learned potential PET-MAD began 18 scans and 40 guesses with the bonds half made, and refined the lowest, which it also tried at 24 other places. Another learned potential climbed from 32 copies of the lowest tops. DFT tried 2 of the lowest paths, and a lower one may exist. Moves between sites and conformers are taken to be faster than the step. One calculator jumped between all these structures, which is the likely cause of any warning on its trajectory's energy.", "known_errors": ["Against 15 barriers of small molecules on Ru, Rh, Ir and NiAl, derived from measurements (three are those of functionals that match molecular beams, one of them RPBE), the mean absolute error was 0.41 eV (46% of the mean size) in rev-vdW-DF2, 0.50 (55%) in r²SCAN+rVV10, 0.35 (39%) in optB88-vdW and 0.16 (18%) in RPBE. On average rev-vdW-DF2 put the 7 from the gas 0.56 eV (77%) too low, the 5 splittings on the surface 0.29 eV (31%) too low and the 3 recombinations 0.28 eV (22%) too high. In rev-vdW-DF2, 29 differences between them of over 0.2 eV (0.87 on average) were 58% off, and 86% had the right sign. So rev-vdW-DF2 missed our pass mark (0.2 eV and 25%, with differences under 50% off and 85% right in sign). RPBE met it. Trends between faces are barely tested. No measured case had a halogen, a precursor or a large ligand, or was on Mo or a silicide.", "A random 162 steps were searched again on PET-MAD alone, about three times as hard and from another seed. In rev-vdW-DF2 its top was over 0.1 eV lower (about 14% of a typical barrier) in 24, and that much higher in 11. Only 10 of the lower ones were converged saddles that lead to the products, and those were at most 0.5 eV lower.", "As a test of the program alone, VASP made r²SCAN+rVV10 single points on the same structures for 1099 steps of smaller fragments without spin. Its barriers differed from our DFT code's by a mean 0.004 eV (0.6% of their mean size), and by at most 0.03."], "outcome": "The top is a saddle that was converged on DFT's forces, with a negative curvature along its mode. DFT relaxations from its two sides gave the structures before and after it. Those could stop at 0.05 eV/Å, so either may be a shelf and no true minimum.", "top_above_the_reactants_eV": {"rev-vdW-DF2": 0.1, "r²SCAN+rVV10": 0.08, "optB88-vdW": 0.21, "RPBE": 0.05, "range": "0.16 eV, 145% of their mean size (0.13 eV without RPBE)"}, "reaction_energy_eV": {"rev-vdW-DF2": -0.13, "r²SCAN+rVV10": -0.22, "optB88-vdW": -0.03, "RPBE": -0.17, "range": "0.19 eV, 138% of their mean size (0.19 eV without RPBE)", "signs": "too near zero to tell"}, "rates": {"about": "By transition-state theory, at kT/h over the highest in free energy of the top and the two sides, with no tunnelling, diffusion or count of equivalent paths. Where two fragments meet, a constant is per site, and is to be multiplied by both coverages. The adsorbate's atoms vibrate harmonically on a rigid slab, with imaginary modes and those under 50 cm⁻¹ raised to that, which understates the entropy of what is loosely bound.", "°C": [200, 300, 400], "forward": {"rev-vdW-DF2_zero_point_change_to_the_top_eV": -0.06, "rev-vdW-DF2_prefactor_over_the_top_at_300_°C_per_s": "6.3e+12", "log10_rate_constant_per_s": {"rev-vdW-DF2": [12.3, 12.5, 12.6], "r²SCAN+rVV10": [12.6, 12.7, 12.7], "optB88-vdW": [11.2, 11.5, 11.8], "RPBE": [12.9, 12.9, 12.9], "range": [1.7, 1.4, 1.1], "range_without_RPBE": [1.4, 1.2, 0.9]}}, "backward": {"rev-vdW-DF2_zero_point_change_to_the_top_eV": -0.04, "rev-vdW-DF2_prefactor_over_the_top_at_300_°C_per_s": "4.9e+12", "log10_rate_constant_per_s": {"rev-vdW-DF2": [10.6, 11.0, 11.3], "r²SCAN+rVV10": [9.8, 10.4, 10.7], "optB88-vdW": [10.5, 10.9, 11.2], "RPBE": [10.7, 11.1, 11.4], "range": [0.9, 0.7, 0.7], "range_without_RPBE": [0.8, 0.6, 0.6]}}}, "in_rev-vdW-DF2": {"apart": {"SiHCH3*": "Si to 1 Si and 2 Ta; H to 1 Ta", "SiCH3*": "Si to 2 Si and 2 Ta", "H*": "H to 1 Si and 1 Ta"}, "along_the_path": {"before": {"eV_against_the_top_on_the_structures_mesh": -0.03, "parting_Si5–H6_Å": 1.76, "bonded": "Si to 2 Si and 2 Ta; H to 1 Ta"}, "top": {"eV_against_the_top_on_the_structures_mesh": 0.0, "parting_Si5–H6_Å": 2.01, "bonded": "Si to 2 Si and 2 Ta; H to 1 Ta"}, "after": {"eV_against_the_top_on_the_structures_mesh": -0.11, "parting_Si5–H6_Å": 2.63, "bonded": "Si to 2 Si and 2 Ta; H to 1 Si and 1 Ta"}}, "at_the_top": {"bonds_to_the_slab_Å": {"Si5–Si(s)": [2.51, 2.52], "Si5–Ta(s)": [2.61, 2.64], "H6–Ta(s)": [1.88]}, "own_bonds_Å": {"C1–H2": 1.1, "C1–H3": 1.1, "C1–H4": 1.1, "C1–Si5": 1.88}, "bader_charge_e": -0.35, "bader_charges_e": {"C1": -0.71, "H2": 0.03, "H3": 0.03, "H4": 0.03, "Si5": 0.69, "H6": -0.42}, "work_function_eV": {"clean": 4.94, "with_it": 4.7}, "d_band_centre_of_the_bonded_atoms_when_clean_eV": 0.59, "largest_move_of_a_slab_atom_Å": 0.12, "wavenumbers_cm-1": "373i 105 113 130 169 247 252 681 691 745 765 1221 1393 1395 1472 2938 3022 3028", "structure_Å": "C1 0.00 0.00 2.32; H2 -0.44 -0.96 2.62; H3 0.94 0.15 2.88; H4 -0.71 0.80 2.58; Si5 0.33 0.01 0.47; H6 1.01 -1.89 0.55; Ta(s) -1.33 -0.36 -1.56; Ta(s) 1.67 -1.52 -1.17; Si(s) -0.42 2.15 -0.63; Si(s) 2.49 1.00 -0.38"}}, "doubts": ["Some of these results are doubtful; see the notes after them."], "notes_on_the_results": {"doubts": ["SiHCH3* moves an atom of the slab by 1.1 Å, so it doesn't simply lie on the face as that was cut."]}, "run_times": ["a search for a fragment's poses with the learned potential PET-MAD (93 atoms): 254 s on 16 vCPUs (AMD EPYC).", "a search for a step's saddles with the learned potential PET-MAD (93 atoms): 866 s on 16 vCPUs (Intel Xeon).", "rev-vdW-DF2 search for a saddle and its ends in our DFT code, with the learned potential PET-MAD choosing the steps (93 atoms): 460 s on 16 vCPUs (AMD EPYC).", "rev-vdW-DF2 relaxation of a slab in our DFT code (87 atoms): 36 s on 16 vCPUs (AMD EPYC).", "rev-vdW-DF2 single point on a slab in our DFT code, with a search for lower electronic states, 3 runs (87 to 93 atoms): 24 to 444 s each on 16 vCPUs (AMD EPYC, Intel Xeon).", "r²SCAN+rVV10 single point on a slab in our DFT code, with a search for lower electronic states, 2 runs (87 to 93 atoms): 135 to 172 s each on 16 vCPUs (AMD EPYC).", "optB88-vdW single point on a slab in our DFT code, with a search for lower electronic states, 2 runs (87 to 93 atoms): 43 to 69 s each on 16 vCPUs (AMD EPYC).", "RPBE single point on a slab in our DFT code, with a search for lower electronic states, 2 runs (87 to 93 atoms): 48 to 120 s each on 16 vCPUs (AMD EPYC, Intel Xeon).", "searches for saddles and their ends with a learned potential, and not DFT (93 atoms): 7 s on one shared H100.", "rev-vdW-DF2 force constants of an adsorbate by finite differences in our DFT code (93 atoms): 1,252 s on 16 vCPUs (Intel Xeon)."]}